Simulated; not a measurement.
{"property": "core-level binding energies and their shifts (XPS)", "surface": "bare MgO(100)", "species": "SiMe3(NMe2) ((dimethylamino)trimethylsilane), adsorbed whole. Its N is bonded to 1 Mg of the surface.", "structure_from": "r²SCAN+rVV10 in our DFT code relaxed it, after a search with a learned potential. It's the lowest structure found in which the adsorbate stays whole, and its reactions, which may lead lower, weren't searched for. In that functional it lies at -0.87 eV from the clean slab and the free adsorbate.", "series": ["Core levels after adsorption of trimethylsilyl compounds, Me3SiX, on bare MgO(100), changing the group X", "Core levels after adsorption of SiMe3(NMe2) on bare oxides, changing the oxide"], "slab": "The slab was cut from the bulk crystal, with 3 planes, of which the lowest is held. Its back is bare and relaxed. Here its cell has 48 Mg, 48 O, Si, 5 C, 15 H and N in all, on 1.41 nm², which makes 0.71 of the added species per nm².", "definition": "A binding energy is the energy that takes one electron out of that atom's core shell, with the other electrons relaxed and the nuclei held, as in the main line of an X-ray photoelectron spectrum (XPS). It counts from the clean face's vacuum level, with the substrate's own lines held where they are on the clean face, as spectra are aligned in practice. A measured spectrum counts from the sample's Fermi level, and so lies several eV lower, so it's the distances between the lines here, the substrate's included, that compare with one. A shift is this line less the other, so that a positive one is a higher binding energy. Its initial-state part is the change in the depth of the shell's Kohn–Sham level without a hole, and its final-state part is the rest, which is negative where the hole is better screened. Satellites, multiplets and vibrations are left out.", "method": "Plane-wave PAW DFT in VASP 6.6.1, in r²SCAN, HSE06 and PBEsol, all on that one structure, with a cutoff of 450 eV, real-space projectors, Gaussian smearing of 0.05 eV, the Γ point, and the Coulomb kernel cut off across the vacuum. The PAW files are Mg_GW, O, Si_GW, C, H and N_GW. Each energy is the difference of two self-consistent total energies, with and without the hole (ΔSCF). The hole is spherical and has no spin, and the rest of the core is frozen. The runs have no spin. The electron leaves the slab. Our own classical correction turns the thin slab, with a hole in every cell, into a thick solid with one hole. It treats the hole as a charge in a layered dielectric (after Komsa and Pasquarello, Phys. Rev. Lett. 110, 095505, 2013), whose permittivity is the slab's own answer to a field in r²SCAN. With a hole the bands' fillings are held, with few or no empty bands, so VASP's warnings of too few bands and of their order are expected. The energy is minimised until a step gains under 3 meV, or for at most 16 steps (twice, if those still gain over 30), in PBEsol from the ground state's orbitals, and then in each other functional from the last one's. That aims at the state which grows out of the ground state, though where the hole pulls an empty level down, electrons can drift into it. Charges are Bader's, from critic2, and count the hole's own. They're only a rough guide to a shift, since a hole makes its atom's basin swell, and the border between two atoms of one element moves easily. So a species' gain of Bader electrons overstates what the hole draws from the slab, most of all where its atom is bonded to the surface. A bond here is a distance within about 0.4 Å of the sum of two covalent radii.", "scale": "The calculation gives only differences, so each functional is made to match one measured line of each element, which no shift depends on: Si 2p3/2 at 107.1 eV in SiH4 gas (our estimate from the 107.3 eV that Ozaki et al., 2016 give for Si 2p, which we take for the doublet's centre); N 1s at 405.52 eV in NH3 gas (as given by Jana and Herbert, 2023); C 1s at 290.84 eV in CH4 gas (as given by Wang and Chong, 2025); Mg 2p3/2 at 49.5 eV from the Fermi level in magnesium (as given by the X-Ray Data Booklet), with HSE06 made to match r²SCAN on MgCp2 gas instead; O 1s at 539.9 eV in H2O gas (as given by Ozaki et al., 2016). ", "known_errors": "Our lab check was on OH, water and small molecules on oxides, half of them on TiO₂. r²SCAN missed 14 measured shifts between two lines of one element in one sample by 0.30 eV on average, or 11% of their mean size (HSE06 by 0.31 eV and PBEsol by 0.29 eV), and by 1.1 at most, and had the right sign in 14 of the 14 of 0.2 eV or more. It missed 4 distances between lines of unlike elements by 0.34 eV on average, or 0.16% (HSE06 by 0.26 eV and PBEsol by 0.53 eV), and by 0.5 at most. That met our own marks. It had no case like this one, with such a species on this sort of substrate, so these values' errors may be larger. The scale of Mg is set in a metallic crystal, and carries over to other materials less well. On such scales r²SCAN's binding energies of gases were off from measurements by -0.1 to +0.1 eV for Sn, -1.2 to -0.3 eV for Ti, -1.1 to -0.3 eV for Cr, +0.3 to +0.4 eV for Fe and +0.2 to +0.9 eV for Co (at most 0.3%), and no other element was tested. A distance between such a line and another element's has that error too, and shifts between like compounds should be surer. On the molecules by which we chose the PAW files, r²SCAN's shifts differed on average from those of all-electron PySCF, whose whole core relaxes, by 0.18 eV for Si (7%; 6 molecules; 0.11 eV in the final-state part alone), 0.04 eV for N (1%; 8 molecules; 0.02 eV in the final-state part alone), 0.05 eV for C (1%; 10 molecules; 0.03 eV in the final-state part alone), 0.29 eV for Mg (12%; 4 molecules; 0.07 eV in the final-state part alone) and 0.03 eV for O (2%; 8 molecules; 0.05 eV in the final-state part alone). In tests on a few insulators and semiconductors, a line moved by 0.03 eV on average and 0.16 at most with the holes twice as far apart, at the same coverage (21 holes, in PBEsol); by 0.03 eV on average and 0.10 at most with a thicker slab (9 holes, in PBEsol); by 0.01 eV on average and 0.08 at most with a finer k-mesh (15 holes, in PBEsol); by 0.03 eV on average and 0.13 at most with a cutoff of 600 eV and exact projectors (9 holes, in r²SCAN). Between our thin slabs of one compound, the distance of the substrate's own lines from each other varies by up to about 0.4 eV (0.7 in SrTiO₃). No shift of a surface species from a free molecule was checked against measurements, and such a one also has the error of the face's vacuum level. The lines are for this coverage, and include the field of the species in the other cells. In three PBEsol tests outside metals, a quarter of the coverage moved a line by 0.14 to 0.37 eV, or 14 to 27% of the species' change to the vacuum level. A line also depends on its structure: bonds 0.02 Å shorter moved one molecule's Hf 4f by 0.22 eV.", "substrate": {"about": "Its own lines are of a hole on one atom near the clean slab's middle, which is only 2 Å under its outermost atoms, moved by their initial-state shifts to the mean of that element's atoms there.", "binding_energy_eV": {"Mg 2p3/2": {"r²SCAN": 53.14, "HSE06": 53.14, "PBEsol": 53.01}, "O 1s": {"r²SCAN": 533.87, "HSE06": 533.69, "PBEsol": 534.04}}, "electronic_permittivity_in_the_slab's_middle_in_r²SCAN": 3.1, "change_of_the_vacuum_level_from_the_clean_face's_in_r²SCAN_eV": -0.43}, "lines": [{"line": "Si 2p3/2", "atom": "Si1", "which_is": "Si in SiMe3(NMe2), bonded to N and 3 C", "atoms_like_it_with_itself": 1, "bond_lengths_ang": {"N": [1.78], "C": [1.87, 1.87, 1.88]}, "height_over_the_clean_face's_outermost_heavy_atom_ang": 3.4, "binding_energy_eV": {"r²SCAN": 105.74, "HSE06": 105.75, "PBEsol": 105.69}, "shifts": [{"from": "free SiMe3(NMe2)'s Si bonded to N and 3 C", "eV": {"r²SCAN": -0.11, "HSE06": -0.13, "PBEsol": -0.17}, "initial-state_part_in_r²SCAN_eV": 0.76, "final-state_part_in_r²SCAN_eV": -0.87}], "in_r²SCAN": {"bader_charge_without_and_with_the_hole_e": [2.86, 2.06], "species'_gain_of_bader_electrons_with_the_hole": 0.1, "correction_for_the_hole's_images_already_included_eV": 2.38}}, {"line": "N 1s", "atom": "N2", "which_is": "N in SiMe3(NMe2), bonded to 2 C and Si, and to Mg of the surface", "atoms_like_it_with_itself": 1, "bond_lengths_ang": {"C": [1.47, 1.47], "Si": [1.78], "surface Mg": [2.46]}, "height_over_the_clean_face's_outermost_heavy_atom_ang": 2.6, "binding_energy_eV": {"r²SCAN": 403.74, "HSE06": 403.76, "PBEsol": 403.84}, "shifts": [{"from": "free SiMe3(NMe2)'s N bonded to 2 C and Si", "eV": {"r²SCAN": 0.01, "HSE06": -0.01, "PBEsol": -0.05}, "initial-state_part_in_r²SCAN_eV": 1.02, "final-state_part_in_r²SCAN_eV": -1.01}], "in_r²SCAN": {"bader_charge_without_and_with_the_hole_e": [-1.5, -1.32], "species'_gain_of_bader_electrons_with_the_hole": 0.1, "correction_for_the_hole's_images_already_included_eV": 2.31}}, {"line": "C 1s", "atom": "C3", "which_is": "C in SiMe3(NMe2), bonded to 3 H and N", "atoms_like_it_with_itself": 2, "bond_lengths_ang": {"H": [1.09, 1.1, 1.1], "N": [1.47]}, "height_over_the_clean_face's_outermost_heavy_atom_ang": 2.9, "binding_energy_eV": {"r²SCAN": 290.6, "HSE06": 290.6, "PBEsol": 290.52}, "shifts": [{"from": "free SiMe3(NMe2)'s C bonded to 3 H and N", "eV": {"r²SCAN": -0.56, "HSE06": -0.57, "PBEsol": -0.62}, "initial-state_part_in_r²SCAN_eV": 0.52, "final-state_part_in_r²SCAN_eV": -1.08}], "in_r²SCAN": {"bader_charge_without_and_with_the_hole_e": [0.31, -0.79], "species'_gain_of_bader_electrons_with_the_hole": 0.11, "correction_for_the_hole's_images_already_included_eV": 2.3}}, {"line": "C 1s", "atom": "C4", "which_is": "C in SiMe3(NMe2), bonded to 3 H and Si", "atoms_like_it_with_itself": 3, "bond_lengths_ang": {"H": [1.09, 1.09, 1.09], "Si": [1.87]}, "height_over_the_clean_face's_outermost_heavy_atom_ang": 3.0, "binding_energy_eV": {"r²SCAN": 289.23, "HSE06": 289.24, "PBEsol": 289.21}, "shifts": [{"from": "free SiMe3(NMe2)'s C bonded to 3 H and Si (the one at 289.62 eV in r²SCAN, 1.88 Å from its heavy neighbour)", "eV": {"r²SCAN": -0.4, "HSE06": -0.41, "PBEsol": -0.48}, "initial-state_part_in_r²SCAN_eV": 0.64, "final-state_part_in_r²SCAN_eV": -1.04}], "in_r²SCAN": {"bader_charge_without_and_with_the_hole_e": [-0.68, -1.4], "species'_gain_of_bader_electrons_with_the_hole": 0.1, "range_of_the_like_atoms'_initial-state_shifts_from_this_one_eV": [-0.07, 0.0], "correction_for_the_hole's_images_already_included_eV": 2.31}}, {"line": "Mg 2p3/2", "atom": "Mg5", "which_is": "surface Mg bonded to 5 O, and to N of the species", "atoms_like_it_with_itself": 1, "bond_lengths_ang": {"O": [2.12, 2.12, 2.12, 2.12, 2.23], "species N": [2.46]}, "height_over_the_clean_face's_outermost_heavy_atom_ang": 0.1, "binding_energy_eV": {"r²SCAN": 53.65, "HSE06": 53.7, "PBEsol": 53.5}, "shifts": [{"from": "the substrate's own line", "eV": {"r²SCAN": 0.51, "HSE06": 0.56, "PBEsol": 0.49}, "initial-state_part_in_r²SCAN_eV": 0.38, "final-state_part_in_r²SCAN_eV": 0.13}], "in_r²SCAN": {"bader_charge_without_and_with_the_hole_e": [1.68, 2.26], "correction_for_the_hole's_images_already_included_eV": 2.02}}], "agreement_of_the_functionals": {"shifts_whose_sign_they_agree_on": 4, "shifts_whose_sign_they_disagree_on": 0, "other_shifts_within_0.1_eV_of_zero_in_one_or_more": 1, "their_mean_span": "0.07 eV, or 21% of the shifts' mean size"}, "clean_face's_top_atoms'_binding_energies_in_r²SCAN_eV": ["Mg bonded to 5 O, 0.0 Å deep: 53.87"], "structure": {"about": "In Å, with z along the outward normal. The atoms with lines are numbered, and the rest of the species and the slab's nearest atoms follow.", "cell_ang": [[11.866, 0.0, 0.0], [0.0, 11.866, 0.0], [0.0, 0.0, 20.0]], "atoms": ["Si1 0.00 0.00 0.00", "N2 -1.11 -1.12 -0.83", "C3 -0.84 -2.53 -0.51", "C4 -0.46 1.76 -0.44", "Mg5 -0.91 -0.92 -3.27", "C -0.20 -0.20 1.86", "H 0.04 -1.21 2.20", "H 0.48 0.49 2.36", "H -1.21 0.04 2.20", "C 1.77 -0.46 -0.43", "H 2.38 -0.54 0.47", "H 2.24 0.28 -1.08", "H 1.82 -1.43 -0.93", "H -1.43 1.81 -0.94", "H 0.28 2.24 -1.08", "H -0.55 2.38 0.46", "C -2.52 -0.85 -0.51", "H 0.17 -2.80 -0.81", "H -1.55 -3.15 -1.05", "H -0.97 -2.74 0.56", "H -2.80 0.16 -0.81", "H -2.74 -0.98 0.56", "H -3.15 -1.56 -1.05", "O 0.59 0.58 -3.38", "O 0.59 -2.41 -3.39", "O -2.40 0.59 -3.39", "O -2.40 -2.41 -3.41", "O -0.91 -0.91 -5.50", "Mg -0.90 2.05 -3.44", "Mg 2.06 -0.91 -3.44", "Mg -0.90 -3.88 -3.45", "Mg -3.87 -0.91 -3.45", "O 0.58 3.54 -3.39", "O 3.55 0.58 -3.39", "Mg 2.07 2.06 -3.46", "Mg 0.57 -2.38 -5.50", "Mg -2.38 0.56 -5.50", "Mg -2.38 -2.38 -5.51", "Mg 0.57 0.56 -5.50", "O -2.39 3.54 -3.39", "O 3.55 -2.39 -3.39", "O -5.36 -2.39 -3.39", "O -2.39 -5.36 -3.39", "Mg -3.87 -3.88 -3.45", "Mg 2.06 -3.88 -3.44", "Mg -3.87 2.06 -3.44"]}, "run_times": ["the ground state of a slab in VASP, in PBEsol and then r²SCAN and then HSE06, with its answer to a field (118 atoms): 716 s on 16 vCPUs (AMD EPYC).", "a core hole of a slab in VASP, in PBEsol and then r²SCAN and then HSE06, 5 runs (118 atoms): 329 to 493 s each on 16 vCPUs (AMD EPYC, Intel Xeon)."]}